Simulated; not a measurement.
{"formula": "GaZrSbO6", "space_group": "P4_2nm", "property": "piezoelectric response", "method": {"name": "r²SCAN, from the Berry phases and stresses of strained cells, the Born charges and the vibrations at Γ, at 0 K", "program": "dft", "known_error": "In our tests of r²SCAN on three crystals like wurtzite, d₃₃ was 2 to 20% from the measured one, and a soft crystal's coefficients, or those whose electrons' and atoms' parts largely cancel, can be much further off."}, "notes": ["The coefficients are the independent ones of one domain, in Voigt's notation, with x along a and y in the plane of a and b. e is for a held strain, and d for a free crystal. Both change sign in the inverted crystal.", "The values leave out spin–orbit coupling.", "The remaining notes are on the crystal's structure and ground state.", "The gap in r²SCAN is typically 20 to 30% too narrow, by our tests."], "structure": {"cell": {"a": 4.706, "c": 9.338}, "sites": [["Ga", "2a", 0, 0, 0], ["Zr", "2a", 0, 0, 0.3316], ["Sb", "2a", 0, 0, 0.6668], ["O", "4c", 0.1866, 0.1866, 0.8327], ["O", "4c", 0.1992, 0.1992, 0.5075], ["O", "4c", 0.2007, 0.2007, 0.161]], "relaxed_in": "r²SCAN", "starting_structure": "a calculated one from the Alexandria database"}, "values": {"largest_longitudinal_e_C_per_m2": 0.4, "largest_longitudinal_d_pC_per_N": 1.8, "largest_shear_d_pC_per_N": 4.1, "size_of_hydrostatic_d_pC_per_N": 0.9, "largest_longitudinal_g_mV_m_per_N": 11.3, "largest_thickness_coupling_k2_percent": 0.3, "largest_shear_thickness_coupling_k2_percent": 1.0, "largest_clamped_film_e31f_C_per_m2": 0.53, "largest_harvesting_figure_GPa": 1.8, "e_C_per_m2": {"e15": -0.41, "e31": -0.28, "e33": 0.15}, "d_pC_per_N": {"d15": -4.1, "d31": -1.0, "d33": 1.0}, "elastic_constants_GPa": {"C11": 270, "C12": 174, "C13": 152, "C33": 430, "C44": 99.6, "C66": 196}}, "ground_state": {"method": "r²SCAN", "program": "dft", "energy_above_hull_meV_per_atom": 49, "magnetic_order": "none"}, "notes_on_the_results": {"notes": ["The longitudinal e is largest in size along any direction 57° from c, at −0.40 C/m². Of that, −0.01 comes from the electrons with the atoms held, and −0.39 from the atoms' shifts, to which the vibration at 194 cm⁻¹ (43% O, 38% Zr and 12% Sb, by kinetic energy) gives −0.23.", "A plate's most nearly longitudinal thickness vibration has a coupling k² of up to 0.3%, with the plate's normal along (x, y, z) = (0.88, 0.00, 0.48). Along it, the static permittivity with the cell held is 17.9, and the stiffness against stretching is 307 GPa. A shear thickness vibration's k² is up to 1.0%, with the normal along any direction normal to c. Its motion is along (x, y, z) = (0.00, 0.00, 1.00) if the normal lies along x, with an e of 0.41 C/m² in size and a stiffness at zero field of 99.6 GPa. The static permittivity along that normal is 18.6.", "In a film that its substrate holds in the plane, the transverse coefficient e₃₁,f, which is the charge on its faces for a stretch in the plane, is up to 0.53 C/m² in size, with the film's normal along (x, y, z) = (0.88, 0.00, 0.47). With that normal, e₃₁,f is +0.53 C/m² for a stretch along (x, y, z) = (−0.47, 0.00, 0.88), against +0.06 for one across that. Of the +0.53, 0.00 comes from the electrons with the atoms held, and +0.53 from the atoms' shifts, to which the vibration at 194 cm⁻¹ (43% O, 38% Zr and 12% Sb, by kinetic energy) gives +0.36. The harvesting figure e₃₁,f²/ε is up to 1.8 GPa, with the normal along (x, y, z) = (0.88, 0.00, 0.48), where the film's relative permittivity is 18.0.", "In size, the largest longitudinal d is 1.8 pC/N, along any direction 58° from c. The largest voltage coefficient g of a plate with electrodes on its faces, which is d over the free crystal's permittivity, both along its normal, is 11.3 mV m/N, along any direction 57° from c. The largest shear coefficient of any cut is 4.1 pC/N in size, with the field along any direction normal to c, and the shear in a plane that contains the field. The hydrostatic coefficient, which is the polarisation that an equal pressure on all sides gives, is 0.9 pC/N in size. For a field along the polar axis, in whichever sense gives the larger result, the least of the three principal strain coefficients is −1.0 pC/N."]}, "run_times": {"this_property": ["r²SCAN DFPT Γ-point phonons, permittivity and Born charges with their ground state (18 atoms, 75 k-points, further k-points of its own for the field's response): 34 s on 16 vCPUs (AMD EPYC).", "r²SCAN single point with Berry-phase polarisation, 5 runs (18 atoms, 108 k-points): 9 s to 1.7 min each on 4 vCPUs, summing to 2.6 min.", "Together these used 19 vCPU-minutes."]}}